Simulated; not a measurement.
{"material": "amorphous SiO₂/largely crystalline HfO₂ with an oxide layer of Sn, at 3.6×10¹⁴ cations/cm²", "family": "thinner and thicker dipole layers between amorphous silica and largely crystalline hafnia", "design": {"dopant": "Sn", "codopant": null, "share": 50, "cations": 4}, "added_cations_1e14_per_cm2": {"Sn": 3.63}, "method": "Learned potentials made this structure. NEP89 quenched the two films, and PET-MAD relaxed them, and then, with every mass set to 25 u, melted the middle of the stack at 5000 K, held it at 3200 K for 4.5 ps, cooled it to 1400 K in 9 ps and then to 100 K, and relaxed it. r²SCAN at 500 eV (PAW, Γ point, dipole correction) then relaxed it for up to 12 steps, towards 0.12 eV/Å. Atoms tagged 0 stayed where the potentials put them, and those tagged 2 moved as one body. The undoped stacks' and crystalline oxides' values were calculated beforehand in the DFT code, with the same PAW files. A threshold shift is the vacuum step of a blank, which is the same stack with a layer of HfO₂, less this stack's. The blank's layer has as many cations as this one. What HSE06 adds to the blank is taken from a blank with eight. No cell was tested for whether bonds still join the silica to the hafnia.", "check_against_measurements": "At this dose the method failed its check. With La, Al and Y, mean shifts from the blank were 0.165 V off, where predicting no shift gives 0.166, though the three came out in the measured order. From the stack with no layer, which wasn't the check's zero, they were 0.05 V off. The measured values were interpolated or scaled from other doses, and the other elements and quantities are unchecked at this one. No measured shift was compared for Sn.", "limits": "There is no silicon channel, gate metal or fixed charge, and the layer was put at the interface by hand. The potentials have no explicit long-range electrostatics. PET-MAD's energies favour large dipoles more than r²SCAN's do, so it probably exaggerates differences between layers. The slab's free faces can set its gap. The melt's height is fixed by an assumed volume for each oxide, which the added thickness mostly repeats.", "note": "This is one small glass. Its step scatters from glass to glass by 0.6 to 1.2 V, depending on the layer, so only the mean of many is a prediction. A state's shares are as the DFT code divides it among the atoms, and another division would give other shares.", "zero_of_the_shifts": "The blank only adds HfO₂ to HfO₂, which should shift nothing, yet its vacuum step lies 0.21 ± 0.05 V from that of the stack with no layer, for an unknown cause. So the zero of these shifts is unsure by about that much, and those from the blank were mostly more negative than the measured ones. This layer's mean shift is negative from the blank and positive from the stack with no layer, so the calculation doesn't show which way it moves a threshold.", "threshold_shift_of_all_cells_V": {"mean": -0.082, "standard_error": 0.066, "cells": 118, "mean_from_the_stack_with_no_layer": 0.111}, "r2SCAN": {"vacuum_step_hafnia_less_silica_eV": -1.214, "slab_gap_eV": 2.691, "highest_filled_state_shares": {"Si": 0.0, "O": 0.96, "Hf": 0.04, "Sn": 0.0}, "lowest_empty_state_shares": {"Si": 0.05, "O": 0.57, "Hf": 0.02, "Sn": 0.35}, "threshold_shift_V": -0.955, "largest_force_left_eV_per_angstrom": 0.082, "dopants": {"Sn": {"effective_coordination_number": 4.31, "oxygen_bond_angstrom": 1.984, "share_of_its_oxygens_on_Si": 0.41, "share_of_its_oxygens_on_Hf": 0.59}}, "Si_O_Si_bridges": 43, "oxygens_on_one_Si": 10, "O_O_bonds": 0}, "structure_from_the_learned_potentials": {"cell_angstrom": [10.5, 10.5, 28.0], "elements": "Si Si O O Si O Si O Si Si O O O O O O Si O O Si O O Si O O O O O Si O O O O Si O O Si Si O O Si O Si Si O O Si Si O O O O O O Si O O O O O O O Si O O Si O Si Si O O Si O O O O O O Hf O Hf O O O Hf O O O O O O O Hf O O Hf O O O Hf O Hf Hf Hf Hf O Hf O Hf Hf O Hf O O O O O Hf O O Hf Hf O O Hf Hf O O O O O O O O O Hf Hf O O O Hf O Hf Hf O O Sn Sn O O O Sn O O Sn O", "tags": "010100001110000111011110010011111110011000011100010101100011100111101110222111122111211111221222111121221221211221212112212121111211122211211112111111111111", "positions_angstrom": [[4.026, 0.804, 5.994], [8.178, 3.031, 11.89], [7.85, 9.579, 5.148], [7.908, 6.816, 9.72], [6.425, 9.243, 5.906], [7.815, 1.216, 8.362], [9.622, 6.257, 5.824], [5.628, 2.714, 8.642], [4.852, 7.739, 10.832], [2.793, 2.48, 10.582], [1.197, 5.541, 11.549], [0.784, 2.546, 5.303], [5.471, 4.987, 5.355], [0.204, 5.222, 5.123], [9.85, 6.064, 7.442], [5.48, 7.692, 9.32], [6.816, 1.934, 9.437], [1.875, 9.758, 9.181], [6.724, 6.075, 7.416], [6.493, 6.464, 8.966], [10.401, 4.374, 9.584], [3.697, 3.749, 10.124], [0.41, 4.184, 11.127], [9.876, 7.841, 5.476], [8.093, 5.905, 5.314], [4.596, 9.302, 11.289], [2.8, 4.302, 5.243], [1.184, 4.244, 7.316], [4.723, 4.044, 15.103], [6.042, 0.87, 10.399], [1.549, 6.286, 9.075], [2.21, 1.902, 9.199], [8.478, 3.174, 14.894], [4.769, 4.047, 8.938], [5.784, 5.138, 9.567], [3.598, 0.368, 7.528], [8.024, 10.09, 8.272], [1.957, 6.648, 10.635], [5.939, 7.076, 11.823], [4.524, 2.376, 5.838], [1.084, 0.961, 5.607], [5.212, 10.276, 5.522], [9.383, 9.387, 5.718], [8.636, 8.148, 10.287], [9.611, 3.873, 12.067], [3.631, 1.334, 11.377], [1.238, 4.073, 5.704], [2.177, 0.593, 8.316], [4.113, 4.438, 7.495], [5.644, 0.609, 12.972], [6.049, 7.687, 5.507], [3.556, 6.761, 10.817], [2.629, 0.649, 5.126], [7.948, 9.526, 9.763], [4.968, 0.388, 11.504], [6.734, 9.429, 7.508], [9.28, 9.691, 7.323], [1.032, 0.646, 7.194], [7.803, 2.866, 10.31], [1.488, 2.987, 11.388], [0.19, 10.467, 11.03], [10.432, 10.447, 5.025], [4.257, 4.004, 5.938], [1.504, 8.112, 11.178], [8.407, 1.517, 12.487], [0.79, 9.198, 10.229], [10.104, 8.258, 9.601], [0.467, 5.274, 8.336], [5.296, 0.923, 14.548], [5.916, 8.505, 16.583], [5.943, 4.674, 16.066], [6.55, 6.152, 5.821], [5.406, 9.78, 22.163], [7.872, 8.361, 20.82], [2.856, 9.904, 22.276], [10.058, 9.768, 14.079], [5.694, 7.094, 14.574], [0.063, 1.162, 20.257], [2.299, 10.083, 17.02], [10.379, 9.932, 22.319], [9.708, 1.358, 21.966], [8.689, 5.37, 16.703], [0.143, 8.277, 20.285], [8.922, 6.525, 19.003], [9.474, 4.695, 21.833], [0.682, 8.729, 16.471], [8.736, 0.92, 16.635], [0.99, 2.95, 18.664], [6.425, 10.389, 18.566], [3.634, 3.093, 18.637], [2.967, 6.562, 22.204], [7.896, 4.509, 20.649], [4.724, 1.32, 18.382], [0.471, 3.02, 22.113], [8.34, 6.387, 22.294], [6.627, 9.966, 20.593], [0.526, 4.242, 16.415], [6.078, 2.704, 17.756], [3.686, 6.259, 18.251], [7.052, 6.654, 16.174], [5.435, 1.305, 20.357], [4.65, 7.964, 18.131], [4.111, 8.244, 21.714], [1.8, 3.016, 20.587], [7.551, 9.839, 16.996], [2.623, 8.271, 20.3], [1.512, 9.967, 20.67], [0.101, 6.364, 14.293], [4.162, 1.058, 21.967], [10.113, 1.168, 18.144], [3.274, 8.286, 16.554], [9.533, 8.036, 21.871], [0.28, 6.447, 22.175], [5.382, 8.205, 20.055], [2.701, 4.809, 20.36], [0.963, 1.247, 16.641], [5.688, 1.748, 22.975], [4.868, 4.734, 18.083], [1.16, 10.043, 18.632], [8.558, 2.967, 22.675], [6.837, 6.336, 20.777], [2.107, 2.959, 17.02], [7.946, 0.877, 21.245], [8.972, 2.972, 18.112], [4.23, 4.945, 21.868], [9.571, 4.847, 15.003], [6.992, 3.914, 12.505], [2.476, 8.152, 13.914], [6.232, 6.386, 18.078], [3.387, 3.022, 22.038], [0.903, 6.464, 18.489], [0.163, 4.709, 20.26], [7.891, 5.938, 14.344], [5.459, 6.774, 22.151], [2.641, 1.153, 20.446], [1.594, 6.471, 20.606], [10.016, 4.864, 18.269], [9.052, 9.841, 18.501], [5.919, 4.3, 22.655], [3.402, 1.342, 16.829], [4.165, 8.361, 14.827], [8.492, 8.067, 16.642], [10.04, 8.022, 18.204], [6.748, 2.814, 21.735], [3.523, 4.209, 16.194], [8.677, 8.431, 11.888], [6.304, 5.678, 13.14], [0.622, 8.178, 14.558], [4.124, 10.334, 14.829], [5.353, 4.916, 20.149], [4.592, 4.836, 13.724], [7.639, 2.61, 16.538], [4.913, 2.477, 14.737], [3.849, 9.918, 18.404], [9.283, 10.287, 12.388], [6.493, 0.705, 15.638]]}, "structure_after_r2SCAN": {"cell_angstrom": [10.5, 10.5, 28.0], "elements": "Si Si O O Si O Si O Si Si O O O O O O Si O O Si O O Si O O O O O Si O O O O Si O O Si Si O O Si O Si Si O O Si Si O O O O O O Si O O O O O O O Si O O Si O Si Si O O Si O O O O O O Hf O Hf O O O Hf O O O O O O O Hf O O Hf O O O Hf O Hf Hf Hf Hf O Hf O Hf Hf O Hf O O O O O Hf O O Hf Hf O O Hf Hf O O O O O O O O O Hf Hf O O O Hf O Hf Hf O O Sn Sn O O O Sn O O Sn O", "tags": "010100001110000111011110010011111110011000011100010101100011100111101110222111122111211111221222111121221221211221212112212121111211122211211112111111111111", "positions_angstrom": [[4.026, 0.804, 5.994], [8.132, 3.027, 11.867], [7.85, 9.579, 5.148], [7.907, 6.798, 9.73], [6.425, 9.243, 5.906], [7.815, 1.216, 8.362], [9.622, 6.257, 5.824], [5.628, 2.714, 8.642], [4.83, 7.712, 10.836], [2.768, 2.481, 10.565], [1.163, 5.548, 11.55], [0.784, 2.546, 5.303], [5.471, 4.987, 5.355], [0.204, 5.222, 5.123], [9.85, 6.064, 7.442], [5.494, 7.671, 9.342], [6.802, 1.919, 9.428], [1.866, 9.772, 9.195], [6.724, 6.075, 7.416], [6.499, 6.445, 8.972], [10.392, 4.375, 9.581], [3.687, 3.744, 10.118], [0.381, 4.185, 11.13], [9.876, 7.841, 5.476], [8.093, 5.905, 5.314], [4.561, 9.279, 11.246], [2.8, 4.302, 5.243], [1.184, 4.244, 7.316], [4.385, 3.841, 15.083], [6.026, 0.842, 10.37], [1.543, 6.284, 9.072], [2.185, 1.921, 9.174], [8.089, 3.049, 14.952], [4.764, 4.039, 8.936], [5.779, 5.125, 9.57], [3.598, 0.368, 7.528], [8.024, 10.09, 8.272], [1.935, 6.644, 10.634], [5.851, 7.037, 11.894], [4.524, 2.376, 5.838], [1.084, 0.961, 5.607], [5.212, 10.276, 5.522], [9.383, 9.387, 5.718], [8.632, 8.135, 10.288], [9.57, 3.856, 12.052], [3.597, 1.309, 11.326], [1.238, 4.073, 5.704], [2.177, 0.593, 8.316], [4.113, 4.438, 7.495], [5.583, 0.584, 12.927], [6.049, 7.687, 5.507], [3.535, 6.732, 10.8], [2.629, 0.649, 5.126], [7.956, 9.517, 9.757], [4.929, 0.361, 11.452], [6.734, 9.429, 7.508], [9.28, 9.691, 7.323], [1.032, 0.646, 7.194], [7.775, 2.866, 10.292], [1.472, 2.994, 11.385], [0.17, 10.457, 11.054], [10.432, 10.447, 5.025], [4.257, 4.004, 5.938], [1.51, 8.114, 11.174], [8.381, 1.513, 12.462], [0.784, 9.201, 10.24], [10.104, 8.248, 9.616], [0.467, 5.274, 8.336], [5.032, 0.769, 14.455], [5.456, 8.333, 16.631], [5.603, 4.418, 16.092], [6.55, 6.152, 5.821], [4.769, 9.601, 22.226], [7.235, 8.182, 20.883], [2.219, 9.724, 22.339], [9.974, 9.704, 14.077], [5.291, 6.867, 14.639], [-0.559, 1.026, 20.317], [1.769, 9.894, 17.12], [9.742, 9.752, 22.382], [9.071, 1.178, 22.029], [8.342, 5.29, 16.716], [-0.484, 8.097, 20.357], [8.41, 6.366, 19.014], [8.838, 4.515, 21.896], [0.236, 8.512, 16.504], [8.258, 0.792, 16.719], [0.493, 2.791, 18.679], [5.864, 10.193, 18.619], [3.129, 2.912, 18.618], [2.33, 6.382, 22.267], [7.259, 4.33, 20.712], [4.211, 1.123, 18.398], [-0.166, 2.841, 22.176], [7.704, 6.207, 22.357], [5.99, 9.786, 20.656], [0.132, 4.076, 16.435], [5.597, 2.466, 17.787], [3.195, 6.066, 18.152], [6.647, 6.494, 16.239], [4.798, 1.125, 20.42], [4.153, 7.784, 18.142], [3.474, 8.064, 21.777], [1.164, 2.837, 20.65], [7.065, 9.701, 17.066], [1.987, 8.091, 20.363], [0.875, 9.787, 20.733], [-0.238, 6.19, 14.263], [3.526, 0.878, 22.03], [9.609, 1.036, 18.198], [2.857, 8.226, 16.546], [8.896, 7.857, 21.934], [-0.356, 6.267, 22.238], [4.76, 7.997, 20.11], [2.064, 4.629, 20.422], [0.489, 1.077, 16.72], [5.051, 1.568, 23.038], [4.386, 4.544, 18.097], [0.57, 9.855, 18.696], [7.921, 2.787, 22.738], [6.2, 6.156, 20.84], [1.661, 2.775, 17.032], [7.31, 0.697, 21.308], [8.463, 2.864, 18.132], [3.593, 4.765, 21.931], [9.207, 4.702, 15.032], [6.946, 3.91, 12.484], [2.152, 7.902, 13.942], [5.734, 6.192, 18.119], [2.75, 2.842, 22.1], [0.401, 6.306, 18.554], [-0.462, 4.52, 20.32], [7.544, 5.846, 14.429], [4.822, 6.594, 22.214], [2.004, 0.973, 20.508], [0.957, 6.291, 20.669], [9.551, 4.7, 18.297], [8.518, 9.68, 18.555], [5.282, 4.12, 22.718], [2.944, 1.094, 16.805], [3.822, 8.212, 14.847], [8.027, 7.958, 16.659], [9.515, 7.86, 18.245], [6.111, 2.635, 21.798], [3.148, 3.975, 16.142], [8.637, 8.419, 11.889], [6.04, 5.555, 13.162], [0.303, 7.985, 14.575], [3.887, 10.144, 14.576], [4.724, 4.744, 20.191], [4.364, 4.609, 13.675], [7.158, 2.482, 16.545], [4.547, 2.28, 14.706], [3.287, 9.731, 18.518], [9.24, 10.274, 12.384], [6.126, 0.539, 15.636]]}, "run_times": ["melt and quench of 2 cells with the learned potential PET-MAD, 64 runs (156 atoms): 2,024 to 5,084 s each on 4 vCPUs (AMD EPYC, Intel Xeon).", "r²SCAN relaxation, 128 runs (156 atoms): 91 to 918 s each on 16 vCPUs (AMD EPYC, Intel Xeon).", "HSE06 single point, 4 runs (156 atoms): 401 to 711 s each on 16 vCPUs (AMD EPYC, Intel Xeon)."]}